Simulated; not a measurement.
{"formula": "MnF4", "space_group": "P2_1/c", "property": "relaxed structure and formation energy", "method": {"name": "r²SCAN+U+rVV10 (U = 1.7 eV on Mn)", "program": "dft", "known_error": "On oxides and halides with a U in our tests, it missed measured formation enthalpies by 0.03 eV per atom and volumes by 2% on average; but in 131 F-rich crystals, r²SCAN+rVV10, mostly without a U, made every volume smaller than the measured one, by 6% on average. Its competing phases and elements may have used one too. Put on one zero, their energies agreed within 0.13 meV per atom in nine of ten, but about one magnetic run in fifty ended in another state."}, "notes": ["The hull is built from a list of measured and predicted phases of these elements, in the same method. Most of those were relaxed by a learned potential and then loosely by DFT, which in a few left the potential's cell as it was.", "The energies of the metals with a U, and of O₂, F₂ and Cl₂, each have a shift that is fitted to measured formation enthalpies.", "In our tests on fluorides of Cr and Co, the method favoured the metal's higher valence by about 0.2 eV per metal atom, which bears on the energy above the hull.", "A label such as F1 counts that element's sites, in the structure's order.", "The formation energy is relative to Mn's fitted energy and F₂'s fitted energy.", "Its gap is called direct or indirect in the zone of the magnetic cell, which is twice as large as the crystal's primitive cell and folds its bands.", "In our tests on five chlorides and bromides, the gap in r²SCAN with a U was up to 1.5 eV too narrow. We have tested no fluoride, whose gap may be several eV too narrow.", "r²SCAN+U+rVV10 can choose the wrong magnetic order, or give one to a crystal that really has none."], "caution": "Some of these results are doubtful; see the notes after them.", "values": {"formation_energy_eV_per_atom": -2.418, "energy_above_hull_meV_per_atom": 17, "band_gap_eV": 2.83, "gap_is_direct": false, "least_direct_gap_eV": 2.84, "density_g_per_cm3": 3.72, "volume_Å3_per_atom": 11.7, "magnetic_order": "antiferromagnetic", "kind_of_order_is_decided_in_this_method": true, "net_moment_μB_per_formula_unit": 0.0, "dimensions_of_bonding": 2, "is_polar": false, "nearest_neighbours_Å": {"Mn–F": 1.7}, "neighbours": {"Mn": "6 F at 1.70 to 1.94 Å [MnF₆ octahedron, uneven bonds, angles 78 to 96°]", "F1": "2 Mn at 1.84 and 1.94 Å (139° apart)", "F2": "2 Mn at 1.86 and 1.94 Å (102° apart)", "F3": "1 Mn at 1.71 Å", "F4": "1 Mn at 1.70 Å"}, "shortest_distances_of_other_pairs_Å": {"Mn–Mn": 2.95}, "lowest_mixture_of_other_formulas": [{"formula": "Mn2F7", "space_group": "P2_1", "share_of_atoms": 0.6, "formation_energy_eV_per_atom": -2.558, "structure_is_from": "the Materials Project"}, {"formula": "MnF5", "space_group": "Pbcm", "share_of_atoms": 0.4, "formation_energy_eV_per_atom": -1.971, "structure_is_by_analogy": true}], "energy_above_that_mixture_meV_per_atom": -95}, "measured": ["Measured on MnF4 (phase not stated): formation enthalpy -1108 kJ/mol (298 K).", "Measured on MnF4 (phase not stated): formation enthalpy -1108 kJ/mol, or -2.297 eV/atom (298 K)."], "structure": {"cell": {"a": 5.308, "b": 4.704, "c": 9.39, "beta": 93.54}, "sites": [["Mn", "4e", 0.1422, 0.0254, 0.3706], ["F", "4e", 0.0613, 0.207, 0.2003], ["F", "4e", 0.163, 0.6566, 0.0463], ["F", "4e", 0.2988, 0.1838, 0.9391], ["F", "4e", 0.402, 0.6344, 0.8087]], "relaxed_in": "r²SCAN+U+rVV10 (U = 1.7 eV on Mn)", "before_relaxation": {"source": "a guess, made by putting other elements into another crystal's structure, and relaxing or resizing it with learned potentials", "space_group": "P2_1/c", "cell": {"a": 5.526, "b": 4.914, "c": 9.359, "beta": 92.01}, "sites": [["Mn", "4e", 0.1339, 0.0645, 0.3705], ["F", "4e", 0.0319, 0.2476, 0.2079], ["F", "4e", 0.171, 0.6331, 0.0391], ["F", "4e", 0.2577, 0.1481, 0.9467], ["F", "4e", 0.3976, 0.5476, 0.7999]]}}, "notes_on_the_results": {"notes": ["DFT reaches this structure both by itself and after a learned potential has taken the relaxation's first steps. No distortion of lower symmetry was looked for, except any that an order of spins or orbitals brings, so the crystal may be unstable against one.", "The crystal's relaxation moved far from the starting structure.", "Through its 6 F, Mn shares an edge with 1 Mn, and corners with 2 Mn (Mn–F–Mn 139°).", "The strongest bonds, judged by their lengths, form layers, and the shortest contact between those is F–F at 2.82 Å.", "The crystal lies 17 meV per atom above another structure of this formula, one from the Materials Project in space group I4_1/a. That structure has a formation energy of −2.435 eV per atom and 11.4 Å³ per atom, and is listed with 40 atoms in its primitive cell. On its own mesh of k-points, that structure's gap is 2.6 eV in r²SCAN+U+rVV10 (a full calculation may find another magnetic order, and a gap that differs by about 1 eV). The Materials Project or the COD lists a sample in that space group.", "Occupations of the d shells' natural orbitals, out of 1 for each spin, with U = 1.7 eV on Mn: Mn, majority 0.99 × 3, 0.42, 0.37 and minority 0.30, 0.27, 0.17, 0.15, 0.14."]}, "run_times": {"relaxation_and_ground_state": ["The learned potential PET-OMat, first guess at the structure, which DFT may not use (20 atoms): 11 s on 4 vCPUs (AMD EPYC).", "r²SCAN+U+rVV10 single point, 18 runs (spin-polarised): from 7 s (20 atoms, 50 k-points, light settings) to 18 s (40 atoms, 25 k-points, light settings) on 16 vCPUs (AMD EPYC), summing to 3.5 min.", "r²SCAN+U+rVV10 single point (20 atoms, 50 k-points, light settings): 11 s on 4 vCPUs (AMD EPYC).", "r²SCAN+U+rVV10 relaxation, 6 runs (spin-polarised): from 9 s (20 atoms, 50 k-points, 2 steps) to 71 s (20 atoms, 160 k-points, 5 steps) on 16 vCPUs (AMD EPYC), summing to 3.0 min.", "r²SCAN+U+rVV10 single point with band energies, 3 runs (40 atoms, 80 k-points, spin-polarised): from 29 s (bands at 10 k-points) to 58 s (bands at 57 k-points) on 16 vCPUs (AMD EPYC), summing to 2.1 min.", "Together these used 2.3 vCPU-hours."]}}